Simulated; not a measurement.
{"formula": "MgCuP", "space_group": "Pnma", "property": "thermal expansion", "method": {"name": "the quasi-harmonic approximation to first order (Grüneisen's relation), by finite displacements in r²SCAN", "program": "The DFT code for the forces and stresses, with our own scripts for the phonons and their sums", "known_error": "In our test of r²SCAN on 31 insulators without moments, mostly simple and all bonded in three dimensions, the mean coefficient near 300 K was typically 9% from the measured one, and nine in ten were within 20%, while the seven whose axes were compared, all uniaxial, were typically 1 × 10⁻⁶/K off along an axis and 4 at worst, which a crystal that expands more may exceed."}, "notes": ["The phonons are frozen waves at 6 special wavevectors, in supercells of up to 48 atoms, with the crystal pulled and pushed by up to 0.8%.", "The modes and the stiffness are kept as at 0 K, so above 300 K a real crystal's coefficient usually rises further than these do.", "The full quasi-harmonic approximation, which lets the crystal soften as it swells, tends to overshoot in insulators. Here the full approximation takes each frequency as a straight line in the strain. In our test on seven cubic crystals, a fifth to a third of its rise over the first-order value came from that simplification.", "The listed modes are at the volume of 0 K, and their Grüneisen parameters are for pressure from all sides. A single mode's is less sure than a group's, above all at a low frequency.", "Left out are defects, melting and other changes of phase, and any anharmonicity beyond the modes' shift with strain.", "A mean coefficient is over the directions, and at one temperature unless a range is named. The bulk moduli are Reuss's bound. Those at 0 and 300 K are the static lattice's at those temperatures' volumes, so they have only the softening that comes from swelling. The modes are grouped by frequency, and their Grüneisen parameters are weighted by heat capacity. Those, the thermal pressures and any compliances are at the volume of 0 K with zero-point motion, and the mean coefficient is the thermal pressure over three times the modulus there.", "Wavevectors q are in the reciprocal axes of the conventional cell."], "caution": "Some of these results are doubtful; see the notes after them.", "values": {"mean_linear_expansion_at_300_K_1e-6_per_K": 17.7, "expansion_by_axis_at_300_K_1e-6_per_K": {"a": 20, "b": 17.2, "c": 15.9}, "thermal_pressure_by_axis_at_300_K_MPa_per_K": {"a": 5.4, "b": 5.1, "c": 5.1}, "compliances_at_0_K_per_TPa": {"S11": 5.77, "S22": 6.38, "S33": 7.1, "S12": -0.66, "S13": -1.51, "S23": -2.35}, "mean_linear_expansion_by_temperature_1e-6_per_K": {"100 K": 10.9, "200 K": 16.1, "300 K": 17.7, "400 K": 18.3, "500 K": 18.6, "700 K": 18.9, "1000 K": null, "1300 K": null}, "mean_linear_expansion_from_300_to_1000_K_1e-6_per_K": null, "fully_quasi_harmonic_expansion_at_300_K_1e-6_per_K": 19.6, "mean_gruneisen_parameter_at_300_K": 2.03, "mean_frequency_by_third_of_the_modes_cm-1": {"lowest": 104, "middle": 199, "highest": 300}, "gruneisen_parameter_by_third_of_the_modes": {"lowest": 2.3, "middle": 1.8, "highest": 1.9}, "part_of_mean_expansion_by_third_of_the_modes_1e-6_per_K": {"lowest": 7.3, "middle": 5.4, "highest": 5.1}, "thermal_pressure_at_300_K_MPa_per_K": 5.2, "zero_point_swelling_percent_of_volume": 0.79, "volume_at_300_K_Å3_per_atom": 14.94, "density_at_300_K_g_per_cm3": 4.4, "static_bulk_modulus_GPa": 101, "bulk_modulus_at_0_K_GPa": 98, "bulk_modulus_at_300_K_GPa": 94, "heat_capacity_at_constant_pressure_at_300_K_J_per_K_mol_atoms": 23.6, "specific_heat_at_300_K_J_per_g_K": 0.596, "calculated_wavevectors": [{"at": "q = (0, 0, 1/2)", "percent_of_zone": 12.5, "modes_as_cm-1_and_gruneisen_parameter": [[62, 2.4], [62, 2.4], [71, 1.8], [71, 1.8], [107, 2.6], [107, 2.6], [112, 2.5], [112, 2.5], [113, 2.2], [113, 2.2], [130, 2.2], [130, 2.2], [149, 2.6], [149, 2.6], [151, 2.0], [151, 2.0], [191, 1.73], [191, 1.73], [202, 2.15], [202, 2.15], [221, 1.57], [221, 1.57], [226, 2.95], [226, 2.95], [267, 1.72], [267, 1.72], [273, 2.62], [273, 2.62], [283, 1.77], [283, 1.77], [315, 1.71], [315, 1.71], [322, 1.5], [322, 1.5], [339, 1.28], [339, 1.28]]}, {"at": "q = (1/2, 0, 1/2)", "percent_of_zone": 12.5, "modes_as_cm-1_and_gruneisen_parameter": [[74, 2.9], [74, 2.9], [82, 1.5], [82, 1.5], [101, 2.8], [101, 2.8], [102, 2.1], [102, 2.1], [115, 2.8], [115, 2.8], [130, 2.0], [130, 2.0], [163, 2.5], [163, 2.5], [165, 1.7], [165, 1.7], [182, 2.1], [182, 2.1], [202, 1.7], [202, 1.7], [240, 1.6], [240, 1.6], [240, 1.23], [240, 1.23], [249, 2.83], [249, 2.83], [260, 2.61], [260, 2.61], [278, 2.09], [278, 2.09], [302, 1.89], [302, 1.89], [331, 1.46], [331, 1.46], [336, 1.33], [336, 1.33]]}, {"at": "q = (0, 1/4, 1/2)", "percent_of_zone": 25.0, "modes_as_cm-1_and_gruneisen_parameter": [[76, 1.9], [76, 1.9], [84, 2.0], [84, 2.0], [100, 2.9], [100, 2.9], [114, 2.7], [114, 2.7], [118, 2.1], [118, 2.1], [128, 2.3], [128, 2.3], [156, 2.1], [156, 2.1], [183, 2.15], [183, 2.15], [192, 2.1], [192, 2.1], [203, 1.52], [203, 1.52], [225, 1.54], [225, 1.54], [238, 1.42], [238, 1.42], [270, 2.16], [270, 2.16], [277, 2.4], [277, 2.4], [295, 2.0], [295, 2.0], [318, 1.89], [318, 1.89], [321, 1.53], [321, 1.53], [333, 1.33], [333, 1.33]]}, {"at": "q = (1/2, 1/4, 1/2)", "percent_of_zone": 25.0, "modes_as_cm-1_and_gruneisen_parameter": [[80, 1.8], [80, 1.8], [92, 3.0], [92, 3.0], [99, 2.5], [99, 2.5], [102, 2.3], [102, 2.3], [126, 2.2], [126, 2.2], [130, 2.5], [130, 2.5], [170, 1.61], [170, 1.61], [177, 1.68], [177, 1.68], [187, 1.95], [187, 1.95], [197, 1.95], [197, 1.95], [237, 1.59], [237, 1.59], [242, 1.68], [242, 1.68], [264, 2.04], [264, 2.04], [284, 2.29], [284, 2.29], [295, 1.87], [295, 1.87], [299, 2.05], [299, 2.05], [321, 1.54], [321, 1.54], [329, 1.48], [329, 1.48]]}, {"at": "q = (0, 1/2, 1/2)", "percent_of_zone": 12.5, "modes_as_cm-1_and_gruneisen_parameter": [[84, 1.7], [84, 1.7], [85, 2.5], [85, 2.5], [95, 2.6], [95, 2.6], [115, 2.4], [115, 2.4], [120, 2.5], [120, 2.5], [136, 2.4], [136, 2.4], [168, 2.1], [168, 2.1], [177, 1.61], [177, 1.61], [188, 2.1], [188, 2.1], [194, 1.59], [194, 1.59], [214, 1.81], [214, 1.81], [248, 1.42], [248, 1.42], [286, 2.1], [286, 2.1], [288, 2.06], [288, 2.06], [303, 2.06], [303, 2.06], [313, 1.65], [313, 1.65], [323, 1.66], [323, 1.66], [330, 1.56], [330, 1.56]]}, {"at": "q = (1/2, 1/2, 1/2)", "percent_of_zone": 12.5, "modes_as_cm-1_and_gruneisen_parameter": [[87, 2.5], [87, 2.5], [87, 2.5], [87, 2.5], [102, 2.0], [102, 2.0], [102, 2.0], [102, 2.0], [128, 2.5], [128, 2.5], [128, 2.5], [128, 2.5], [178, 1.75], [178, 1.75], [178, 1.75], [178, 1.75], [192, 2.04], [192, 2.04], [192, 2.04], [192, 2.04], [235, 1.27], [235, 1.27], [235, 1.27], [235, 1.27], [276, 2.27], [276, 2.27], [276, 2.27], [276, 2.27], [308, 1.78], [308, 1.78], [308, 1.78], [308, 1.78], [323, 1.74], [323, 1.74], [323, 1.74], [323, 1.74]]}]}, "structure": {"cell": {"a": 6.494, "b": 3.824, "c": 7.089}, "sites": [["Mg", "4c", 0.0311, 0.25, 0.1802], ["Cu", "4c", 0.1253, 0.25, 0.5615], ["P", "4c", 0.2537, 0.25, 0.8785]], "relaxed_in": "r²SCAN", "starting_structure": "a calculated one from the Materials Project"}, "ground_state": {"method": "r²SCAN", "program": "dft", "energy_above_hull_meV_per_atom": 0, "magnetic_order": "none"}, "notes_on_the_results": {"notes": ["As a check, a set that samples the zone more coarsely (2 special wavevectors, in supercells of up to 24 atoms) gives a mean coefficient of 17.7 × 10⁻⁶/K and a mean Grüneisen parameter of 2.03, both at 300 K. Along an axis the two sets' coefficients differ by up to 0.4 × 10⁻⁶/K. Both sets were chosen by the learned potentials PET-OMAD and PET-MAD, which give 18.0 and 17.7 × 10⁻⁶/K for the mean coefficient at 300 K, on structures that the potentials relaxed and DFT didn't.", "By 1000 K its length along an axis has changed by over 1.7%, beyond which this first-order theory isn't trusted. At face value, and if the crystal stays solid, its mean coefficients in 10⁻⁶/K are 19.1 at 1000 K, 19.1 at 1300 K and an average of 18.7 from 300 to 1000 K, none of which is counted as a result.", "In the coarser set of wavevectors, the Grüneisen parameters of the groups of modes differ by up to 0.10, and their mean frequencies by up to 1%.", "No mode at these wavevectors has a negative Grüneisen parameter.", "In DFT the crystal has no imaginary mode at the wavevectors that were calculated for these numbers, near the volume that zero-point motion gives it. It is stable throughout the zone in the learned potentials PET-OMAD, PET-MAD and PET-OMat, on structures that the potentials relaxed and DFT didn't.", "A separate calculation of its harmonic spectrum, by frozen waves, found no imaginary mode at its own wavevectors.", "The remaining notes are on the crystal's structure and ground state.", "In r²SCAN, a gap as narrow as this crystal's is often half the real one, or less."]}, "run_times": {"this_property": ["The learned potential PET-OMAD, relaxation, and quasi-harmonic phonons in supercells (12-atom unit cell): 2.0 min on 4 vCPUs (AMD EPYC).", "The learned potential PET-MAD, relaxation, and quasi-harmonic phonons in supercells (12-atom unit cell): 2.8 min on 4 vCPUs (AMD EPYC).", "The learned potential PET-OMat, relaxation, and quasi-harmonic phonons in supercells (12-atom unit cell): 2.0 min on 4 vCPUs (AMD EPYC).", "r²SCAN single point, 28 runs (12 atoms, 320 k-points): 21 to 35 s each on 4 vCPUs (Intel Xeon), summing to 13 min.", "r²SCAN single point, 192 runs: from 21 s (24 atoms, 150 k-points) to 4.3 min (48 atoms, 80 k-points) on 16 vCPUs, summing to 3.8 h.", "Together these used 63 vCPU-hours."]}}